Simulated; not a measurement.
{"formula": "SrNiIn5", "space_group": "P4/mmm", "property": "Bader charges", "method": {"name": "r²SCAN, with Bader's analysis of the density", "program": "our DFT code", "known_error": "In our tests on over 100 crystals, our DFT code's and VASP's mean charges of an element differed by 0.01 e in the median, and by about 0.3 e at most, in perchlorates, where our DFT code's match a calculation with all the electrons."}, "notes": ["Sites are numbered by element in the order of the structure's list, and are given only where an element's atoms differ by 0.05 e or more.", "A Bader charge is not an oxidation state: in a salt it's usually smaller, and in an alloy it also counts how the atoms share the space.", "Our own script averages the atoms' charges, and gives any maximum of the density on a bond between two like atoms of a non-metal or metalloid to those atoms.", "Electrons between the atoms, as in an electride, count as an atom's unless the density has a maximum there."], "values": {"mean_charges_e": {"Sr": 1.22, "Ni": -0.52, "In": -0.14}, "charges_of_unlike_sites_e": {"In1": -0.42, "In2": -0.07}, "mean_basin_volumes_Å3": {"Sr": 18.4, "Ni": 16.9, "In": 26.5}}, "structure": {"cell": {"a": 4.676, "c": 7.666}, "sites": [["Sr", "1a", 0, 0, 0], ["Ni", "1b", 0, 0, 0.5], ["In", "1c", 0.5, 0.5, 0], ["In", "4i", 0, 0.5, 0.3109]], "relaxed_in": "r²SCAN", "starting_structure": "a calculated one from the Alexandria database"}, "ground_state": {"method": "r²SCAN", "program": "our DFT code", "energy_above_hull_meV_per_atom": 63, "magnetic_order": "none"}, "run_times": {"this_property": ["Our DFT code, r²SCAN single point with Bader charges (7 atoms, 512 k-points): 16 s on 4 vCPUs (AMD EPYC)."]}}